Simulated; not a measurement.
{"formula": "Ca2AuN", "space_group": "R3m", "property": "spontaneous polarisation and its reversal", "method": {"name": "r²SCAN, by the Berry phase along a path from a relaxed non-polar structure, at 0 K", "program": "The DFT code, with our own scripts for that structure, the path, the branch and the barrier", "known_error": "In our tests on 22 ferroelectric phases, the polarisation at 0 K was typically 28% from the one measured at finite temperature and usually too high, by half or more in all five with barriers under 5 meV per atom. At worst it was 6.6 times the measured one in SrBi₂Ta₂O₉ and 3.5 times in Sn₂P₂S₆, or 1.9 and 2.3 times other published values, which we took up only after seeing those misses. No measurement tests the barrier or the field."}, "notes": ["The polarisation is the change from the reference, a non-polar structure halfway to the reversed crystal, on the one branch that the Berry phase follows over 6 points of a path from there to the crystal, which are interpolated and not relaxed. It is the charge that this route carries, and one that moves other atoms, or turns whole molecules, can give another size or the opposite sign.", "The reference was relaxed with its symmetry held, and is given with its own axes, origin and order of sites.", "The ideal field comes from the path's steepest slope of the energy against the polarisation, with the whole crystal turning over at once. Real crystals switch at far lower fields, by moving the walls between domains, if they don't break down first.", "References were sought only in the crystal's primitive cell. An antipolar order that needs a larger cell wasn't tried, and could lie far lower, even below the crystal.", "The values leave out spin–orbit coupling.", "The remaining notes are on the crystal's structure and ground state.", "With spin–orbit coupling a gap in r²SCAN is usually too narrow, so it needn't be nearer the real one than the gap without."], "caution": "Some of these results are doubtful; see the notes after them.", "structure": {"cell": {"a": 3.621, "c": 21.255}, "sites": [["Ca", "3a", 0, 0, 0], ["Ca", "3a", 0, 0, 0.2167], ["Au", "3a", 0, 0, 0.4414], ["N", "3a", 0, 0, 0.6074]], "relaxed_in": "r²SCAN", "starting_structure": "a calculated one from the Alexandria database"}, "values": {"spontaneous_polarisation_μC_per_cm2": 5.1, "switching_barrier_upper_bound_meV_per_atom": 34.5, "polar_well_depth_upper_bound_meV_per_atom": -6.2, "ideal_switching_field_upper_bound_MV_per_cm": 209, "its_components_along_the_axes_μC_per_cm2": {"c": 5.1}, "quanta_between_branches_μC_per_cm2": {"c": 423}, "shifts_along_the_polarisation_Å": {"Ca1": 0.02, "Ca2": 0.02, "Au": 0.01, "N": 0.0}, "reference_band_gap_eV": 0.94, "reference_energy_above_the_crystal_meV_per_atom": -6.2, "reference_structure": {"space_group": "R-3m", "cell": {"a": 3.632, "c": 21.177}, "sites": [["Ca", "6c", 0, 0, 0.225], ["Au", "3a", 0, 0, 0], ["N", "3b", 0, 0, 0.5]]}}, "ground_state": {"method": "r²SCAN", "program": "dft", "energy_above_hull_meV_per_atom": 24, "magnetic_order": "none"}, "notes_on_the_results": {"notes": ["Those differ slightly, which adds to the error of any difference between the runs, and can by itself fail a check.", "The shifts of the crystal's sites run from the reference to the crystal, and are measured from the mean of the N atoms. The largest shift in any direction is 1.05 Å, of Au.", "Barrier to reversal: at most 34.5 meV per atom, which is the rise out of the reference, since that lies lower. The crystal needs only 28.3 meV per atom, or less, to fall into it, over a hump at 39% of the way. The points between the two are interpolated and not relaxed, and another route could be easier.", "The path has a gap at every point that was calculated.", "The reference lies below the crystal, so the crystal is at best metastable.", "The remaining notes are on the crystal's structure and ground state.", "The crystal lies 24 meV per atom above another structure of this formula, a measured one (COD 1510065) in space group Cmcm.", "At its size, the gap in r²SCAN is typically 20 to 40% too narrow, by our tests, and can be under half the real one."]}, "run_times": {"this_property": ["r²SCAN relaxation, 2 runs (4 atoms, 240 k-points): 12 s (4 steps) and 13 s (8 steps) on 4 vCPUs (AMD EPYC).", "r²SCAN relaxation (4 atoms, 500 k-points, 3 steps): 12 s on 16 vCPUs (AMD EPYC).", "r²SCAN single point with band energies, 3 runs (4 atoms, 288 k-points): from 6 s (bands at 15 k-points) to 16 s (bands at 458 k-points) on 4 vCPUs (AMD EPYC), summing to 30 s.", "r²SCAN single point with Berry-phase polarisation (4 atoms, 12×12×12 k-mesh): 47 s on 4 vCPUs (AMD EPYC).", "r²SCAN single point with Berry-phase polarisation, 5 runs (4 atoms, 12×12×12 k-mesh): 15 to 34 s each on 4 vCPUs (AMD EPYC), summing to 2.4 min.", "Together these used 20 vCPU-minutes."]}}